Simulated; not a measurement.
{"formula": "Rb3Pb2NpS6", "space_group": "C2/m", "property": "refractive index and optical absorption", "method": {"name": "r²SCAN+rVV10 by independent particles, moved to HSE06's gap, without excitons, local fields, phonons or spin–orbit coupling", "program": "dft", "known_error": "We have no test on magnets, and in our tests on 54 other crystals with direct gaps over 1.2 eV, it missed the refractive index measured below the gap by 3% on average."}, "notes": ["In a magnet one shift for all transitions is crude, and those within an ion's own shell, which colour many such crystals, are missing. With Pb and Np, spin–orbit coupling could lower the edge by anything from almost nothing to about 1.2 eV, and no value from this spectrum is corrected for that. If p, d or f levels of Pb and Np form a band edge, spin–orbit coupling mixes them, which can brighten a weak or forbidden transition, though not one that parity forbids, and can shrink the spread between polarisations. r²SCAN+rVV10 misplaces the f levels of Np, so the transitions from or to them are unreliable.", "Spin–orbit coupling, which is left out, splits a partly filled f shell, and may change the gap and this spectrum markedly.", "The onsets share the error of HSE06's gap. We have no test on such magnets, and in our tests on four magnetic dioxides of actinides HSE06 missed the measured gap by 0.3 eV on average.", "The remaining notes are on the crystal's structure and ground state.", "A partly filled 5f shell has several states in r²SCAN, and a calculation can end in one that is up to 0.1 eV per atom above the lowest, with another gap and another ranking of the magnetic orders.", "The ground state's moments on neptunium are the spins alone, without the orbital moments that spin–orbit coupling brings. The real moments on neptunium, and their order, may be quite different, or they may vanish.", "r²SCAN puts the filled 5f levels of neptunium too high and the empty ones too low, so the real gap may be much wider than r²SCAN's.", "With spin–orbit coupling a gap in r²SCAN+rVV10 is usually too narrow, so it needn't be nearer the real one than the gap without.", "r²SCAN+rVV10 can choose the wrong magnetic order, or give one to a crystal that really has none."], "caution": "Some of these results are doubtful; see the notes after them.", "structure": {"cell": {"a": 7.336, "b": 12.614, "c": 7.839, "beta": 107.78}, "sites": [["Rb", "2a", 0, 0, 0], ["Rb", "4g", 0, 0.3226, 0], ["Pb", "4h", 0, 0.1667, 0.5], ["Np", "2d", 0, 0.5, 0.5], ["S", "4i", 0.2681, 0, 0.6996], ["S", "8j", 0.2171, 0.3497, 0.6978]], "relaxed_in": "r²SCAN+rVV10", "starting_structure": "a calculated one from the Alexandria database"}, "values": {"refractive_index_at_long_wavelengths": 2.5, "electronic_permittivity": 6.24, "refractive_index_at_589_nm": 2.74, "refractive_index_at_589_nm_by_polarisation": {"nearly perpendicular to the ab plane": 2.49, "at 25° from a": 2.82, "at 23° from b": 2.91}, "birefringence_at_long_wavelengths": 0.316, "birefringence_at_589_nm": 0.416, "abbe_number": null, "onset_of_direct_absorption_at_1_per_μm_eV": 1.51, "onset_above_band_gap_eV": 0.08, "onset_of_direct_absorption_at_10_per_μm_eV": 2.34, "direct_absorption_at_589_nm_per_μm": 7.0, "efficiency_of_an_ideal_solar_cell_0.5_μm_thick_by_direct_absorption_percent": 28.7}, "ground_state": {"method": "r²SCAN+rVV10", "program": "dft", "energy_above_hull_meV_per_atom": 0, "magnetic_order": "antiferromagnetic"}, "notes_on_the_results": {"notes": ["Every transition is moved up by 0.60 eV, which makes the least direct gap 1.44 eV, as in HSE06. That is also its band gap, to within 0.02 eV.", "The transition across r²SCAN+rVV10's least direct gap is forbidden or nearly so: its Kane energy 2|p|²/m is under 0.01 eV. The first transition at that point whose mean Kane energy is 1 eV or more lies 2.55 eV higher.", "Some polarisation reaches 1 per μm at 1.48 eV, and at 2.23 eV all of them do, a spread of 0.76 eV. The first polarisation lies at 35° from a and the last perpendicular to the ab plane, 88° apart. In between, the strongest absorption falls back to 1.5 per μm, at 1.70 eV.", "Up to 8 eV, the mean ε₂, smoothed by 0.1 eV, has peaks of 2.8 at 2.6 eV, 2.1 at 3.3 eV and 9.3 at 5.1 eV.", "Light of 589 nm lies above the direct gap, so the index there is the real part of a complex one, which we haven't tested and which can change fast with the wavelength. The mean index rises by 0.0497 from 656 to 486 nm, for an Abbe number of 34.7, which doesn't count, since the crystal absorbs at or near those wavelengths.", "Sunlight (AM1.5G) offers 31.5 mA/cm² above the band gap of 1.43 eV, of which a film 500 nm thick on a mirror, with no reflection at its front, absorbs 27.5. With only the radiative loss of a perfect absorber with that gap, a film's efficiency would be 28.7%."]}, "run_times": {"this_property": ["HSE06 single point with band energies, 2 runs (24 atoms, 12 k-points, bands at 7 k-points, spin-polarised): 24 to 33 min each on 32 vCPUs (Intel Xeon).", "PBEsol+U single point, 2 runs (24 atoms, 4 k-points, spin-polarised): 23 s to 4.3 min each on 4 vCPUs (Intel Xeon).", "PBEsol+U search for the lowest filling of the orbitals (24 atoms, 4 k-points, spin-polarised, light settings): 4.7 min on 4 vCPUs (Intel Xeon).", "r²SCAN+rVV10 single point with independent-particle optics, 2 runs (24 atoms, 72 k-points, spin-polarised): 3.1 min (1 k-point for the optics, 62 empty bands) and 36 min (146 empty bands, k·p interpolation between the k-points) on 16 vCPUs (AMD EPYC).", "Together these used 41 vCPU-hours."]}}